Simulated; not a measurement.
{"formula": "TiCoP", "space_group": "Pnma", "property": "Seebeck coefficient against doping and temperature", "of": {"carriers": "electrons"}, "method": {"name": "Boltzmann equation at a constant relaxation time, on r²SCAN's bands with spin–orbit coupling", "program": "The DFT code and BoltzTraP2 26.3.1", "known_error": "In our tests on six undoped semimetals at 300 K, it had the wrong sign in four, and missed the measured coefficients by 9 to 177 μV/K. In later tests with the DFT code on ScAs and WSi₂, whose bands overlap by over 1 eV, it had the right signs, and missed their small coefficients by up to 7 μV/K. Our only test on a doped crystal whose bands overlap by over 0.1 eV in r²SCAN was Cu₃SbSe₄, which is really a semiconductor, and there it missed measured coefficients by up to 340 μV/K."}, "notes": ["BoltzTraP2 interpolated the bands from 581 k-points that symmetry leaves distinct, and misses further points near the edges by about 2 meV.", "Each mass is that of one parabolic band with as many electrons and the same conductivity or Seebeck coefficient. Those are of the electrons alone, and count the undoped crystal's own among them.", "The values without an axis are for grains of all orientations side by side.", "While one sign of carrier conducts, the coefficient depends on how the relaxation time changes with energy, and not on its length. The second set of values has scattering in proportion to the density of states, which in doped crystals missed measurements by more, nearly always falling short, and sometimes had the wrong sign. Among undoped semimetals it had the measured sign in CoSi, NbP, NbAs, TaAs and ScAs, but on r²SCAN's bands not in Fe₂VAl.", "Doping only moves the Fermi level in the static crystal's bands, which is crude at 10²¹ per cm³. Phonon drag and polarons are left out, and whether the crystal can be so doped or so heated isn't calculated."], "caution": "Some of these results are doubtful; see the notes after them.", "structure": {"cell": {"a": 6, "b": 3.533, "c": 6.788}, "sites": [["Ti", "4c", 0.0234, 0.25, 0.179], ["Co", "4c", 0.1388, 0.25, 0.5626], ["P", "4c", 0.2678, 0.25, 0.8794]], "relaxed_in": "r²SCAN", "starting_structure": "a calculated one from the Materials Project"}, "values": {"net_doping_per_cm3": [1e+18, 1e+19, 1e+20, 1e+21], "seebeck_coefficient_microvolt_per_K": {"300 K": [4, 3, -5, -35], "600 K": [-7, -7, -12, -42], "900 K": [-9, -9, -12, -35]}, "seebeck_coefficient_with_scattering_by_density_of_states_microvolt_per_K": {"300 K": [-55, -55, -51, -9], "600 K": [-50, -50, -48, -21], "900 K": [-38, -38, -37, -21]}, "seebeck_coefficient_by_axis_microvolt_per_K": {"a": {"300 K": [49, 48, 44, -30], "600 K": [33, 33, 29, -24], "900 K": [11, 11, 8, -24]}, "b": {"300 K": [6, 5, -5, -42], "600 K": [-5, -5, -11, -48], "900 K": [-4, -4, -7, -32]}, "c": {"300 K": [-32, -32, -38, -31], "600 K": [-33, -33, -36, -45], "900 K": [-28, -28, -30, -43]}}, "conductivity_over_relaxation_time_1e18_per_ohm_m_s": {"300 K": [22, 22, 22, 34], "600 K": [30, 30, 30, 35], "900 K": [37, 37, 37, 40]}, "conductivity_over_relaxation_time_by_axis_1e18_per_ohm_m_s": {"a": {"300 K": [17, 17, 16, 16], "600 K": [19, 19, 19, 19], "900 K": [23, 23, 23, 23]}, "b": {"300 K": [26, 26, 26, 44], "600 K": [37, 37, 38, 46], "900 K": [48, 48, 48, 52]}, "c": {"300 K": [23, 23, 25, 43], "600 K": [32, 32, 33, 42], "900 K": [39, 39, 39, 44]}}, "undoped_seebeck_coefficient_microvolt_per_K": {"300 K": 4, "600 K": -7, "900 K": -9}, "undoped_seebeck_coefficient_with_scattering_by_density_of_states_microvolt_per_K": {"300 K": -55, "600 K": -50, "900 K": -38}, "undoped_seebeck_coefficient_by_axis_microvolt_per_K": {"a": {"300 K": 49, "600 K": 33, "900 K": 11}, "b": {"300 K": 6, "600 K": -4, "900 K": -4}, "c": {"300 K": -32, "600 K": -33, "900 K": -28}}, "undoped_conductivity_over_relaxation_time_1e18_per_ohm_m_s": {"300 K": 22, "600 K": 30, "900 K": 37}, "undoped_conductivity_over_relaxation_time_by_axis_1e18_per_ohm_m_s": {"a": {"300 K": 17, "600 K": 19, "900 K": 23}, "b": {"300 K": 26, "600 K": 37, "900 K": 48}, "c": {"300 K": 23, "600 K": 32, "900 K": 39}}, "undoped_carriers_of_each_sign_per_cm3": {"300 K": 2.8e+20, "600 K": 5.6e+20, "900 K": 9.9e+20}, "fermi_level_above_the_conduction_band_bottom_eV": {"300 K": [0.14, 0.14, 0.15, 0.24], "600 K": [0.16, 0.17, 0.17, 0.24], "900 K": [0.18, 0.18, 0.19, 0.23]}, "conductivity_mass_in_electron_masses": {"300 K": [0.55, 0.55, 0.57, 0.84], "600 K": [0.79, 0.79, 0.8, 1.0], "900 K": [1.1, 1.1, 1.2, 1.3]}, "seebeck_mass_in_electron_masses": {"300 K": [1.3, 1.3, 1.3, 1.3], "600 K": [1.4, 1.4, 1.4, 1.4], "900 K": [1.5, 1.5, 1.5, 1.6]}, "highest_power_factor_over_relaxation_time_1e10_W_per_m_K2_s": {"300 K": 4.3, "600 K": 6.4, "900 K": 4.7}, "doping_at_that_power_factor_per_cm3": {"300 K": 1e+21, "600 K": 1e+21, "900 K": 1e+21}, "seebeck_coefficient_at_that_power_factor_microvolt_per_K": {"300 K": -36, "600 K": -42, "900 K": -35}, "overlap_of_these_bands_eV": 0.21}, "ground_state": {"method": "r²SCAN", "program": "dft", "energy_above_hull_meV_per_atom": 0, "magnetic_order": "none"}, "notes_on_the_results": {"notes": ["The undoped crystal's own electrons and holes change the coefficient by 10 μV/K or more up to 10²⁰ per cm³ at 300 K, up to 10²¹ at 600 K and up to 10²¹ at 900 K, and the second set's often at heavier doping and lower temperature too. Those values, of which some even have their sign reversed, hang on the overlap, and on giving electrons and holes the same relaxation time. r²SCAN can close a real gap. HSE06 gives these bands no gap.", "The bands have an overlap of 0.21 eV, against an overlap of 0.22 eV without spin–orbit coupling. A narrow gap or an overlap can change much with the method, and these results with it.", "Within 0.3 eV of their bottom, the conduction bands have minima at a point near k = (0.3, 0, 0.4) (4 valleys) and at a point near k = (0, 0, 0.33) (2 valleys, 0.11 eV higher). Here k is in the reciprocal axes of the conventional cell. Valleys with a barrier of under 15 meV between them count as one.", "If the real crystal has a gap, even HSE06 may leave it too narrow or closed, since the structure was relaxed without one, which can move the bonds that set it.", "The undoped values hang on the overlap, and the coefficient above all on the assumption that electrons and holes have the same relaxation time. At 300 K the two sets disagree even in its sign, so the bands alone don't settle it.", "The highest power factor is sought among the dopings of 10¹⁷ to 10²¹ per cm³ that give the coefficient the carriers' own sign, and leave the Fermi level within 0.5 eV of the overlap. At 600 and 900 K it is still rising at one of those limits. At 300, 600 and 900 K its coefficient is under 100 μV/K in size, so the carriers' own conduction of heat would leave a poor thermoelectric."]}, "run_times": {"this_property": ["r²SCAN+SOC single point with band energies, 5 runs (12 atoms, 360 k-points): from 35 s (bands at 60 k-points) to 49 s (bands at 188 k-points) on 16 vCPUs (AMD EPYC), summing to 3.3 min.", "BoltzTraP2, band interpolation and Boltzmann transport (12 atoms, 15 bands, 581 irreducible k-points): 26 s on 4 vCPUs (Intel Xeon).", "BoltzTraP2, band interpolation and search for valleys (12 atoms, 15 bands, 581 irreducible k-points): 21 s on 4 vCPUs (Intel Xeon).", "Together these used 56 vCPU-minutes."]}}